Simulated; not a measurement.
{"material": "amorphous Co₇₅Ti₁₄B₁₁", "nominal_atomic_percent": {"B": 11.0, "Co": 75.0, "Ti": 14.0}, "how_its_cells_were_made": "The learned potential PET-OMat-S 1.0 cooled 4 melts of about 100 atoms (starting temperature 2600 to 2900 K) at 73 to 79 K/ps, with its pressure corrected to DFT's, to 45% of their starting temperature, and then to 300 K in a few ps. VASP, in r²SCAN at one k-point, with collinear spin from a ferromagnetic start, then relaxed each glass's atoms and volume at 0 K. So fast a quench leaves more disorder than a real glass has, and the composition may really crystallise or unmix.", "cell": "Number 4 of 4. One cell's values scatter about the glass's.", "atoms_in_the_cell": {"B": 11, "Co": 75, "Ti": 14}, "structure": {"method": "A learned potential's quench, relaxed in r²SCAN by VASP.", "cubic_cell_side_angstrom": 10.299, "positions_angstrom": {"B": [[8.84, 0.11, 8.16], [10.03, 0.34, 3.92], [2.58, 3.54, 1.27], [3.78, 9.56, 3.8], [0.85, 0.79, 10.18], [7.7, 8.72, 10.04], [3.5, 8.69, 6.81], [4.11, 7.44, 1.47], [8.55, 0.45, 2.78], [5.7, 0.82, 7.48], [5.21, 0.91, 1.73]], "Co": [[0.58, 1.66, 5.28], [0.36, 0.69, 1.87], [4.27, 1.25, 3.53], [9.1, 5.25, 5.36], [1.87, 3.49, 6.79], [6.34, 2.48, 0.54], [3.61, 9.04, 0.19], [2.05, 10.14, 6.49], [6.17, 5.26, 8.19], [7.39, 6.64, 9.86], [4.42, 3.92, 9.8], [2.62, 8.12, 8.62], [9.65, 1.73, 9.05], [8.75, 8.33, 8.25], [7.26, 5.53, 3.87], [4.76, 0.98, 9.91], [3.9, 5.25, 1.48], [1.92, 2.45, 3.07], [6.9, 0.16, 1.08], [4.72, 9.42, 8.17], [4.94, 9.16, 2.24], [7.64, 8.56, 1.98], [2.52, 8.31, 2.53], [6.39, 7.79, 8.13], [9.57, 3.16, 6.68], [0.32, 4.09, 8.67], [3.78, 1.54, 7.53], [8.23, 6.25, 1.79], [3.59, 3.83, 4.3], [7.77, 1.64, 7.23], [5.28, 8.12, 5.67], [5.79, 8.61, 0.06], [9.72, 10.11, 6.37], [9.47, 5.19, 0.16], [0.54, 5.43, 6.77], [4.22, 2.69, 1.67], [8.52, 9.28, 4.3], [4.21, 6.77, 7.15], [8.3, 1.24, 4.95], [0.55, 8.82, 4.71], [2.88, 8.3, 5.01], [2.45, 6.99, 0.45], [5.9, 2.67, 8.39], [7.27, 4.05, 6.56], [8.06, 3.85, 1.82], [1.72, 4.9, 0.14], [4.49, 10.3, 5.79], [0.46, 9.64, 8.5], [0.57, 6.73, 9.16], [6.68, 7.7, 3.98], [7.0, 0.08, 8.97], [2.91, 1.89, 5.38], [1.91, 0.17, 3.88], [1.08, 1.56, 7.65], [9.2, 10.02, 0.05], [7.11, 6.57, 6.26], [8.77, 5.82, 7.9], [9.75, 4.82, 3.03], [5.4, 5.26, 5.43], [9.36, 7.66, 0.26], [2.76, 5.57, 5.67], [0.89, 3.94, 4.71], [2.58, 0.19, 9.05], [9.06, 7.1, 3.73], [2.02, 4.88, 2.75], [6.36, 4.83, 0.5], [9.66, 2.34, 3.27], [8.56, 1.73, 1.0], [2.45, 5.49, 8.3], [7.98, 3.44, 4.43], [0.54, 6.5, 1.71], [9.23, 7.56, 6.03], [5.96, 6.77, 1.79], [6.93, 1.94, 2.89], [1.19, 8.99, 0.31]], "Ti": [[4.19, 4.04, 7.18], [0.29, 3.07, 1.03], [6.28, 10.15, 3.84], [5.68, 4.08, 2.98], [4.18, 6.67, 3.71], [7.2, 9.53, 6.49], [5.8, 2.21, 5.51], [1.21, 7.75, 6.86], [8.08, 3.57, 9.22], [1.06, 6.57, 4.24], [2.39, 2.65, 9.4], [4.61, 6.52, 9.61], [2.75, 0.56, 1.48], [10.15, 8.81, 2.36]]}}, "density": {"method": "The volume that VASP's r²SCAN gave after the learned potential's quench.", "known_error": "Against 31 measured amorphous metals it was 3% high on average, and its root-mean-square error in a change was 9%.", "g_per_cm3": 7.92}}